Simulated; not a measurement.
{"formula": "Sc6Ir5Cu", "space_group": "Immm", "property": "relaxed structure and formation energy", "method": {"name": "r²SCAN", "program": "our DFT code", "known_error": "On alloys and other crystals with few anions or none in our tests, it missed measured formation enthalpies by 0.05 eV per atom and volumes by 1.5% on average. Its competing phases and elements may have used any of our builds. Put on one zero, their energies agreed within 0.13 meV per atom in nine of ten, but about one magnetic run in fifty ended in another state."}, "notes": ["A learned potential took the relaxation's first steps, and DFT finished it. No distortion of lower symmetry was looked for, except any that an order of spins or orbitals brings, so the crystal may be unstable against one.", "The values with spin–orbit coupling rest on a further run, with no atom moved. All the others leave it out. In our tests on six compounds, our DFT code and VASP differed by 0.01 eV per atom on average in the coupling's effect on the formation energy.", "The hull is built from a list of measured and predicted phases of these elements, in the same method. Most of those were relaxed by a learned potential and then loosely by DFT, which in a few left the potential's cell as it was.", "In our tests the cohesive energies of 22 transition metals missed by 0.4 eV per atom on average, and a compound carries its elements' errors in proportion.", "The states at the Fermi level are averaged over about 0.1 eV.", "A label such as Sc1 counts that element's sites, in the structure's order.", "The formation energy is relative to hcp Sc (ferromagnetic in r²SCAN, unlike the real metal; the moments lower that metal by about 40 meV per Sc atom), fcc Ir and fcc Cu."], "caution": "Some of these results are doubtful; see the notes after them.", "structure": {"cell": {"a": 4.574, "b": 6.345, "c": 13.744}, "sites": [["Sc", "4g", 0, 0.2504, 0], ["Sc", "8l", 0, 0.2495, 0.3328], ["Ir", "2b", 0, 0.5, 0.5], ["Ir", "4i", 0, 0, 0.1659], ["Ir", "4j", 0.5, 0, 0.3335], ["Cu", "2c", 0.5, 0.5, 0]], "relaxed_in": "r²SCAN", "before_relaxation": {"source": "a guess, made by putting other elements into another crystal's structure, and relaxing or resizing it with learned potentials", "space_group": "Immm", "cell": {"a": 4.578, "b": 6.357, "c": 13.768}, "sites": [["Sc", "4g", 0, 0.2509, 0], ["Sc", "8l", 0, 0.2495, 0.333], ["Ir", "2b", 0, 0.5, 0.5], ["Ir", "4i", 0, 0, 0.1656], ["Ir", "4j", 0.5, 0, 0.3335], ["Cu", "2c", 0.5, 0.5, 0]]}}, "values": {"formation_energy_eV_per_atom": -0.995, "energy_above_hull_meV_per_atom": 0, "cohesive_energy_eV_per_atom": 6.3, "band_gap_eV": 0.0, "states_at_fermi_level_per_eV_per_atom": 0.39, "unenhanced_sommerfeld_coefficient_mJ_per_K2_per_mol_of_atoms": 0.91, "density_g_per_cm3": 10.78, "volume_Å3_per_atom": 16.62, "magnetic_order": "none", "formation_energy_with_spin_orbit_eV_per_atom": -0.979, "band_gap_with_spin_orbit_eV": 0.0, "states_at_fermi_level_with_spin_orbit_per_eV_per_atom": 0.39, "dimensions_of_bonding": 3, "is_polar": false, "nearest_neighbours_Å": {"Sc–Cu": 2.78, "Sc–Ir": 2.78}, "neighbours": {"Sc1": "6 Ir at 2.78 Å, 2 Cu at 2.78 Å and 6 Sc (1 at 3.17, 1 at 3.18 and 4 at 3.24 Å)", "Sc2": "7 Ir (3 at 2.78 and 4 at 2.79 Å), 1 Cu at 2.79 Å and 6 Sc at 3.17 to 3.24 Å", "Ir1": "8 Sc (4 at 2.78 and 4 at 2.79 Å), 2 Cu at 3.17 Å and 4 Ir at 3.23 Å", "Ir2": "8 Sc (2 at 2.78 and 6 at 2.79 Å) and 6 Ir (2 at 3.17, 2 at 3.23 and 2 at 3.25 Å)", "Ir3": "8 Sc at 2.78 Å, 4 Ir (2 at 3.17 and 2 at 3.25 Å) and 2 Cu at 3.24 Å", "Cu": "8 Sc (4 at 2.78 and 4 at 2.79 Å) and 6 Ir (2 at 3.17 and 4 at 3.24 Å)"}, "lowest_mixture_of_other_formulas": [{"formula": "ScIr", "space_group": "Pm-3m", "share_of_atoms": 0.667, "formation_energy_eV_per_atom": -1.122, "structure_is_from": "the Materials Project"}, {"formula": "Sc2IrCu", "space_group": "Fm-3m", "share_of_atoms": 0.333, "formation_energy_eV_per_atom": -0.741, "structure_is_from": "the Materials Project"}], "energy_above_that_mixture_meV_per_atom": 0}, "notes_on_the_results": {"notes": ["Another structure of this formula, one from Alexandria in space group Cmmm, lies 4 meV per atom above the crystal, which counts as a tie, and has nearly the same volume.", "The relaxed crystal is itself among the listed phases, one built by analogy with a form of Ir₅CuBe₆.", "No lower state came from starting with parallel spins."]}, "run_times": {"relaxation_and_ground_state": ["The learned potential PET-MAD, first guess at the structure, which DFT may not use (12 atoms): 13 s on 4 vCPUs (AMD EPYC).", "Our DFT code, r²SCAN single point, 4 runs (12 atoms): from 21 s (160 k-points, light settings) to 44 s (160 k-points, spin-polarised, light settings) on 4 vCPUs (Intel Xeon), summing to 2.2 min.", "Our DFT code, r²SCAN single point (12 atoms, 480 k-points): 7 s on 16 vCPUs (AMD EPYC).", "Our DFT code, r²SCAN relaxation, 2 runs (12 atoms, 4 steps): 14 s (480 k-points) and 15 s (192 k-points) on 16 vCPUs.", "Our DFT code, r²SCAN single point with band energies (12 atoms, 240 k-points, bands at 220 k-points): 16 s on 16 vCPUs (Intel Xeon).", "Our DFT code, r²SCAN single point with density of states (12 atoms, 135 k-points, 1,080-point k-mesh for the density of states): 8 s on 16 vCPUs (AMD EPYC).", "Our DFT code, r²SCAN+SOC single point with density of states (12 atoms, 135 k-points, 1,080-point k-mesh for the density of states): 29 s on 16 vCPUs (AMD EPYC).", "Together these used 33 vCPU-minutes."]}}